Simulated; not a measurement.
{"formula": "SrCdZnO3", "space_group": "P2_1/m", "property": "orbital make-up of the electronic states", "method": {"name": "r²SCAN, with Löwdin's projections of the states", "program": "our DFT code", "known_error": "In our tests on 61 crystals, our DFT code and VASP agreed within 0.05 eV on a centre and 1 point on a share nine times in ten, but another choice of orbitals often changes a share by 10 to 60% of itself, and typically moves a centre by 0.1 eV, or by 0.3 for an early metal's d and 0.7 for a metal's p."}, "notes": ["Our DFT code projects the states on free atoms' orbitals, made orthogonal by Löwdin's method, and our own script averages over energy, so counts and shares are approximate.", "A shell's centre is the mean energy of the middle 80% of its filled states, over all its element's atoms, and its marks are the means around their 10% and 90% points. Its count includes its share of the bonds, so a formally empty shell has one too.", "What a shell has below the lowest energy that is counted, as in the 2s bands of N, O and F, is left out, so its count can be short.", "In our tests against measurement (in arXiv:1505.05245 and arXiv:2007.11150), r²SCAN put the d states of Zn and Cd 1.6 to 3.2 eV too high.", "Energies are from the valence-band top, and states are counted down to −12 eV, or −17 for Cd 4d and Zn 3d. A shell may have gaps between its marks, so its centre is a mean and needn't be a level. Weight in a distant band can pull a mark far out, and the centre too.", "The shares of the highest filled and the lowest empty state are means over any states that are degenerate with them. Those within 0.3 eV can differ, since a flatter band nearby can outweigh that state.", "The empty d shell of Sr is projected on for the shares, and not for the counts.", "The d shell of Sr is wide enough to take in part of the neighbours' states, so its weight in the filled states can be too high.", "The remaining notes are on the crystal's structure and ground state.", "The gap of an oxide of Zn, Cd, In or tetravalent Sn in r²SCAN is often half the real one."], "caution": "Some of these results are doubtful; see the notes after them.", "structure": {"cell": {"a": 5.785, "b": 3.316, "c": 8.442, "beta": 94.64}, "sites": [["Sr", "2e", 0.2003, 0.25, 0.1849], ["Cd", "2e", 0.7444, 0.25, 0.4526], ["Zn", "2e", 0.2935, 0.25, 0.8356], ["O", "2e", 0.0261, 0.25, 0.661], ["O", "2e", 0.5165, 0.25, 0.6698], ["O", "2e", 0.7566, 0.25, 0.0456]], "relaxed_in": "r²SCAN", "starting_structure": "a calculated one from the Alexandria database"}, "values": {"filled_shells": {"Cd 4d": {"electrons_per_atom": 9.9, "centre_eV": -6.95, "lower_mark_eV": -7.3, "upper_mark_eV": -5.6}, "Zn 3d": {"electrons_per_atom": 9.9, "centre_eV": -4.98, "lower_mark_eV": -5.5, "upper_mark_eV": -2.7}, "O 2p": {"electrons_per_atom": 5.3, "centre_eV": -2.0, "lower_mark_eV": -5.0, "upper_mark_eV": -0.6}}, "shares_within_0.3_eV_of_the_valence_band_top_percent": {"O 2p": 86, "Zn 3d": 7, "Cd 4d": 4, "Sr 4d": 1, "the rest": 2}, "shares_within_0.3_eV_of_the_conduction_band_bottom_percent": {"O 2p": 18, "Zn 3d": 1, "the rest": 81}, "shares_of_the_highest_filled_state_percent": {"O 2p": 88, "Zn 3d": 7, "Cd 4d": 4, "the rest": 2}, "shares_of_the_lowest_empty_state_percent": {"O 2p": 13, "Zn 3d": 1, "the rest": 86}}, "ground_state": {"method": "r²SCAN", "program": "our DFT code", "energy_above_hull_meV_per_atom": 42, "magnetic_order": "none"}, "notes_on_the_results": {"notes": ["The rest of the states lies in shells that aren't named, such as most elements' outer s, or in no orbital, as between the atoms. At the conduction-band bottom it is so large that the named shells are a poor description. Most metals' empty p shells aren't projected on, so their neighbours' counts and shares take in part of that weight."]}, "run_times": {"this_property": ["Our DFT code, r²SCAN single point with density of states, 2 runs (12 atoms, 120 k-points, 1,190-point k-mesh for the density of states): 39 to 43 s each on 16 vCPUs (Intel Xeon).", "Of these, the runs added for the analysis of the shells (methods run: r²SCAN) used 10 vCPU-minutes.", "Of these, the runs added for the analysis of the band edges (methods run: r²SCAN) used 11 vCPU-minutes.", "A calculation may also rest on runs that weren't added for it."]}}